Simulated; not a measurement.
{"formula": "SnO2", "space_group": "P4_2/mnm", "property": "point defect", "of": {"defect": "interstitial Si"}, "method": {"name": "r²SCAN supercell at one k-point, searched from several starting structures in PBEsol, relaxed in VASP, given its energies by single points in our DFT code, corrected for its size, and set against HSE06's band edges, with VASP's changes of energy in a larger supercell of 144 atoms", "program": "VASP 6.6.1 for the supercells' structures, with our DFT code for their energies, our DFT code for the band edges and the permittivity, and pydefect 0.10.1 for the correction", "known_error": "This sort of defect wasn't checked systematically, but donors' levels deeper than 0.1 eV were 0.4 eV from measured ones on average, and anion vacancies' 0.6 eV; formation energies were 0.5 eV off for Schottky and Frenkel pairs, nearly all in halides, and a like calculation of neutral oxygen vacancies was 0.8 eV off; those tests had no larger supercell. All those tests but the oxygen vacancies' had VASP's energies for the supercells, and not our DFT code's. The cells weren't relaxed again in our DFT code, which would usually change the energies only slightly."}, "notes": ["Charges from +4 to 0 were calculated, in a supercell of 72 atoms whose images lie 9.5 Å apart. There, at one mean-value k-point, away from Γ, VASP relaxed 22 defect structures with PBEsol, and then, with r²SCAN, the best at each charge that the defect held. A relaxation stops, often at its first step in the second functional, once it is predicted to gain under 4 meV more in the first or 8 meV in the second, and that gain is counted. One that runs out of steps may have up to 50 meV left. The size correction (after Kumagai and Oba) uses a static permittivity of 9.6 to 11.9 by axis.", "The remaining notes are on the crystal's structure and ground state.", "The gap of an oxide of Zn, Cd, In or tetravalent Sn in r²SCAN is often half the real one."], "caution": "Some of these results are doubtful; see the notes after them.", "structure": {"cell": {"a": 4.76, "c": 3.201}, "sites": [["Sn", "2a", 0, 0, 0], ["O", "4f", 0.3059, 0.3059, 0]], "relaxed_in": "r²SCAN", "starting_structure": "a measured one from the Crystallography Open Database"}, "values": {"host_band_gap_eV": 2.84, "stable_charges": [4, 3, 1, 0], "further_charges_may_be_stable": true, "transition_levels": [{"charges": "+4/+3", "above_valence_band_eV": 2.59, "below_conduction_band_eV": 0.25}, {"charges": "+3/+1", "above_valence_band_eV": 2.79, "below_conduction_band_eV": 0.05}, {"charges": "+1/0", "above_valence_band_eV": 2.81, "below_conduction_band_eV": 0.02, "kind": "shallow donor"}], "formation_energy_with_fermi_level_at_valence_band_top_eV": {"+4": -6.13, "+3": -3.54, "+2": -0.71, "+1": 2.03, "0": 4.85}, "formation_energy_with_fermi_level_in_mid_gap_eV": null, "growth_for_these_energies": {"favours_the_defect": "most", "chemical_potentials_from_elements_at_0_K_eV": {"Si": -3.46}, "in_equilibrium_with": ["elemental Sn", "solid SiO₂ from the Materials Project"]}, "unpaired_electrons": {"+4": 0, "+3": 1}}, "ground_state": {"method": "r²SCAN", "program": "our DFT code", "energy_above_hull_meV_per_atom": 0, "magnetic_order": "none"}, "notes_on_the_results": {"notes": ["Aligned by the mean electrostatic potential, HSE06's valence-band top lies 0.90 eV below r²SCAN's, and its conduction-band bottom 0.15 eV above r²SCAN's, whose gap is 1.80 eV with the supercell's settings. These values leave out spin–orbit coupling, which hardly changes the ground state's gap. Unless it is said below, a deep level stays put while those edges move, so its depth changes by that edge's shift.", "The formation energies and levels are from single points in our DFT code with r²SCAN, at the same k-point, on the structures that VASP relaxed: the perfect cell's and the defect's at charges of +4, +3, +2 and +1. The elements' energies are our DFT code's too, as the chemical potentials are. The structures, the spins, the orbitals that decide which states count, the band masses, the changes in the larger supercell and the relaxation that follows a capture are VASP's. So are r²SCAN's own gap and band edges above. Any other structure's energy is VASP's, plus the two codes' difference at the nearest of those charges.", "With r²SCAN, VASP also relaxed the states that are stable or nearly so in a larger supercell, of 144 atoms whose images lie 13.5 Å apart, and corrected them likewise. That changed their energies by −0.06 eV at +4, −0.08 eV at +3 and −0.11 eV at +2. The results include those changes, while the structures, the relaxation that follows a capture and any other state's energy are the first cell's. Counting from the valence-band top, the first cell alone gave (+4/+3) at 2.62 eV; (+3/+2) not settled; (+2/+1) not settled; (+1/0) not settled. A still larger cell might move (+3/+1) by up to as much again, either way.", "The level (+3/+1) takes more than one electron at once, but there the charge +2 lies 0.04 eV higher, so near that a negative U isn't shown. The level (+1/0) is shallow: no deeper state of its electron was found by a search that began in PBEsol, and a hydrogen-like model with a calculated band mass of 0.22 free-electron masses binds it by roughly 0.025 eV. At a charge of +3 the electron has a wide orbital made of the band's own states, so that electron's energy is counted from the conduction-band bottom, and moves with it from r²SCAN to HSE06.", "At a charge of +2, it has 6 O at 1.73 to 1.87 Å. At a charge of +3, with one unpaired electron, it has 6 O at 1.73 to 1.87 Å. At a charge of +4, it has 6 O at 1.72 to 1.88 Å.", "From its element at 0 K, whatever else that would form, it costs 3.46 eV less.", "The following capture's numbers are only for information, and aren't settled, since a carrier has a wide orbital, which so small a cell confines. At a charge of +3 the defect can capture a hole from the valence-band top, which frees 2.59 eV. The atoms then move, by 0.2 amu^½ Å in mass-weighted distance, and give 0.29 eV to phonons, so the emission peaks at 2.31 eV. Of that relaxation, 0.27 eV is the correction for the cell's size, mostly for the ions' polarisation beyond it. The motion and its forces are only those within the cell. They relax too little within the cell for the phonons' energy to be told from noise, but by a classical estimate the band is 0.29 eV wide at half its height at 300 K. As it came, that energy is 70 meV, for a Huang–Rhys factor of 4.1, which is only for information. The two states' parabolas cross 4.6 eV up, which is the classical barrier to capture without light. Any error in HSE06's gap passes into these energies.", "No run was made at a negative charge, since the search stops where PBEsol shows no level of the defect's own for more electrons, so such a state isn't ruled out.", "These further numbers aren't settled. A state at a charge of 0 isn't counted, since some of the charge is in a band. If it is counted, then by r²SCAN's own states, at +4, +3, +2, +1 and 0, (+1/0) lies 0.62 eV inside the conduction band. A carrier in a wide orbital is counted from its band edge there, and moves with it from r²SCAN to HSE06. The energy of so spread an electron depends on the cell. At its one k-point, the perfect crystal's lowest empty level lies 0.97 eV above the conduction-band bottom.", "O₂ is taken as no richer than at 1000 K and 1 bar, and all else is at 0 K. With the Fermi level less than 1.53 eV above the valence-band top its energy is below zero, so it would form until it had pushed the Fermi level back.", "The size correction reaches 3.5 eV in the first supercell, so the energy at a charge of +4 and +3 is less sure. Each charge's spin was chosen at a k-point that splits degenerate levels, and in PBEsol unless another came close there, so a higher one may be the true one. Only its likeliest places were calculated, so a lower one may have been missed. Only the nearest neighbours are listed, so longer bonds may be left out. HSE06 often makes so wide a gap too narrow, by a few tenths of an eV or, in the widest, by over 2 eV, so levels may lie further from one edge or both than is given, and one just inside the true gap may be missed. The edges' error also passes into the formation energies of charged states, and of those with a shallow or localised carrier.", "This defect has settled charges or levels only in r²SCAN, so no other functional confirms them.", "This study doesn't settle the formation energy in mid-gap, so no value is given for it."]}, "run_times": {"this_property": ["Our DFT code, r²SCAN single point, 6 runs: from 2 s (6 atoms, 175 k-points) to 27 s (73 atoms, 1 k-point, spin-polarised, charged cell) on 4 vCPUs, summing to 94 s.", "Our DFT code, HSE06 single point (6 atoms, 175 k-points): 9 s on 16 vCPUs (AMD EPYC).", "Our DFT code, r²SCAN single point with band energies (6 atoms, 250 k-points, bands at 4 k-points): 5 s on 4 vCPUs (AMD EPYC).", "Our DFT code, r²SCAN DFPT Γ-point phonons, permittivity and Born charges with their ground state (6 atoms, 192 k-points, further k-points of its own for the field's response): 4 s on one H100 GPU.", "pydefect, finite-size charge corrections, 25 runs: 2 to 3 s each on 4 vCPUs (AMD EPYC), summing to 58 s.", "Its runs, timed or not, include those on the perfect crystal, and any on an element, but not those behind its hull of competing phases."]}}